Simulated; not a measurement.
{"material": "amorphous B₆₁Si₂₃Y₁₆ oxide", "nominal_atomic_percent": {"B": 23.33, "O": 61.76, "Si": 8.8, "Y": 6.12}, "how_its_cells_were_made": "The learned potential PET-MAD-S 1.6 cooled 6 melts of about 102 atoms (starting temperature 3600 to 4400 K) at 99 to 120 K/ps, with its pressure corrected to DFT's, to 45% of their starting temperature, and then to 300 K in a few ps. VASP, in r²SCAN+rVV10 without spin, then relaxed each glass's atoms and volume at 0 K. Springs kept the hot anions from pairing. So fast a quench leaves more disorder than a real glass has, and the composition may really crystallise or unmix.", "caution": "Some of these results are doubtful; see the notes after them.", "cell": "Number 1 of 6. One cell's values scatter about the glass's.", "atoms_in_the_cell": {"B": 24, "O": 63, "Si": 9, "Y": 6}, "structure": {"method": "A learned potential's quench, last relaxed in r²SCAN+rVV10 by our DFT code.", "cubic_cell_side_angstrom": 10.74, "positions_angstrom": {"B": [[1.13, 9.07, 9.89], [9.7, 8.58, 10.56], [2.91, 6.59, 5.18], [5.93, 8.36, 6.91], [8.06, 3.02, 9.75], [1.79, 0.78, 10.37], [2.8, 2.95, 10.18], [6.19, 7.79, 2.38], [7.73, 1.08, 0.71], [3.07, 5.95, 2.77], [10.04, 3.5, 8.38], [8.38, 8.31, 6.21], [10.7, 3.78, 3.54], [1.04, 3.2, 1.29], [10.08, 4.11, 10.71], [5.6, 2.05, 3.95], [9.12, 0.09, 8.58], [5.66, 0.08, 10.56], [3.1, 5.39, 7.18], [4.37, 2.28, 6.53], [10.59, 3.9, 6.06], [9.1, 5.98, 5.55], [7.8, 6.22, 3.43], [4.71, 3.97, 2.49]], "O": [[4.64, 2.68, 2.96], [8.18, 5.64, 4.58], [10.68, 4.22, 9.37], [3.96, 3.46, 9.71], [8.69, 7.71, 10.55], [3.7, 10.45, 1.96], [10.71, 5.22, 3.4], [1.35, 9.56, 2.37], [7.25, 8.01, 6.98], [2.99, 10.14, 6.96], [9.83, 5.03, 6.17], [2.85, 5.33, 5.76], [2.8, 6.78, 3.83], [2.15, 5.42, 8.08], [1.69, 0.97, 0.96], [4.47, 5.48, 7.49], [3.55, 9.69, 4.36], [5.6, 4.51, 1.69], [1.57, 10.38, 9.67], [5.63, 0.61, 3.71], [6.14, 7.42, 1.07], [8.65, 4.05, 10.66], [5.16, 1.26, 10.1], [2.99, 2.36, 6.6], [8.08, 1.71, 10.31], [10.21, 0.68, 8.39], [5.33, 9.05, 5.93], [3.64, 4.72, 3.07], [2.17, 1.13, 3.61], [9.73, 9.57, 3.56], [2.22, 1.83, 9.59], [6.83, 10.73, 0.55], [8.16, 1.34, 1.96], [3.06, 7.66, 6.01], [9.24, 7.29, 5.92], [6.88, 2.66, 3.87], [9.91, 9.49, 0.87], [5.19, 2.26, 7.63], [8.77, 3.07, 8.49], [0.46, 3.45, 4.92], [2.2, 3.62, 0.49], [1.93, 8.16, 10.43], [8.44, 5.94, 2.22], [3.98, 6.64, 9.9], [9.43, 3.23, 3.25], [10.62, 2.98, 0.66], [10.55, 5.39, 0.67], [6.6, 3.46, 9.61], [5.07, 9.63, 10.27], [8.61, 9.59, 5.89], [0.26, 0.02, 5.66], [1.13, 3.33, 2.64], [5.16, 8.01, 8.01], [5.38, 8.85, 2.7], [4.86, 2.34, 5.24], [8.82, 1.04, 4.53], [10.6, 8.68, 9.51], [6.78, 7.13, 3.42], [0.04, 3.17, 7.22], [2.84, 6.38, 1.52], [10.63, 7.46, 2.25], [8.09, 10.12, 8.74], [6.47, 6.29, 9.23]], "Si": [[4.98, 6.48, 8.66], [10.11, 5.96, 2.13], [9.63, 10.46, 4.93], [4.66, 10.18, 3.3], [5.29, 2.6, 9.21], [3.65, 9.19, 5.9], [8.32, 2.08, 3.4], [2.17, 0.22, 2.35], [10.56, 9.06, 2.3]], "Y": [[1.41, 0.84, 7.23], [1.85, 5.86, 10.15], [3.87, 8.26, 0.78], [6.97, 5.36, 0.38], [6.95, 8.52, 9.65], [2.75, 3.01, 4.4]]}}, "density": {"method": "The volume that VASP's r²SCAN+rVV10 gave after the learned potential's quench.", "known_error": "It was 4% from the measured density (root mean square) in 45 oxide glasses and dense films.", "g_per_cm3": 2.75}, "thermal_conductivity": {"method": "Calculated by the harmonic theory of Allen and Feldman, in r²SCAN+rVV10 without spin, by our plane-wave PAW DFT code. That relaxed the cell's atoms again at its volume, to 0.003 eV/Å, and found its force constants by perturbation theory, at 500 eV and Γ. They were interpolated to 4×4×4 wavevectors, with the long-ranged forces of the Born charges. A mode's diffusivity sums its couplings to the others by the heat flux, and we gave that sum's delta function a Gaussian's standard deviation of 1.7 meV, which is four spacings of the lower half of the modes. The modes have Bose–Einstein statistics, and the structure is frozen at every temperature. Anharmonicity, the long free paths of sound waves, any electrons' heat and a film's interfaces are left out.", "known_error": "It usually reads low, and it failed its check on films. For about 55 bulk oxide glasses at room temperature, it gave a median 0.8 of the measured value, and 0.65 to 1.1 for eight in ten. About a quarter of those were measured as diffusivities, which we multiplied by our own heat capacities. For 19 oxide and nitride films the median was 0.8 too, but that range was 0.5 to 1.6, and it predicted the changes between one laboratory's films no better than assuming none. In–Zn and In–Ga–Zn oxides read 0.45 to 0.75, and no oxide of Hf or Zr could be checked. Other temperatures are nearly unchecked, and the cold values can be much lower still, as Si₃N₄'s was at 100 K.", "at_300_k_w_per_m_k": 0.674, "along_x_y_and_z_at_300_k_w_per_m_k": [0.668, 0.716, 0.637], "by_temperature_w_per_m_k": {"100 K": 0.349, "150 K": 0.468, "200 K": 0.555, "250 K": 0.621, "300 K": 0.674, "400 K": 0.752, "500 K": 0.805, "600 K": 0.843}}, "dielectric_response": {"method": "Perturbation theory in r²SCAN+rVV10 by our DFT code, on a shifted 2×2×2 mesh, with the ions' part from the harmonic modes at Γ. One soft mode can dominate that part in a cell.", "known_error": "These weren't themselves checked against measurements. In 356 oxide cells both constants were a median 2% above those of a method in VASP, whose static constant erred by about 25% against measured oxides. That one was 1.6 to 1.8 times too high for five of nine films with much La or Zr, and only 0.4 to 0.6 of the four highest measured constants, those of Nb₂O₅, SrTa₂O₆, LaLuO₃ and a bismuth borate.", "electronic_dielectric_constant": 2.55, "static_dielectric_constant": 6.07, "mean_born_charges_e": {"B": 2.32, "O": -1.71, "Si": 3.34, "Y": 3.66}}, "notes_on_the_results": {"caution": ["In this cell, as last relaxed in r²SCAN+rVV10 by our DFT code, boron has only two neighbours within 2 Å at 1 of 24 sites. The learned potential's fast quench often leaves such atoms, which a real glass needn't have. In r²SCAN+rVV10, cells with them typically have a harmonic mode at 1,800 to 2,100 cm⁻¹, which cells without them lack."]}, "run_times": ["r²SCAN+rVV10 relaxation, perturbation theory with a field and Allen–Feldman sums in our DFT code (102 atoms): 425 s on 16 vCPUs (AMD EPYC)."]}